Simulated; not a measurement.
{"formula": "Sc2AgZn16", "space_group": "R3m", "property": "optical response and colour of a metal", "method": {"name": "r²SCAN", "program": "dft", "known_error": "In our tests on 21 metals, its reflectance near 633 nm missed the measured one by 4 percentage points in the median, but by 19 to 28 in copper, TiN and AuAl₂, and in an earlier test by 38 in VN."}, "notes": ["The spectrum is that of independent particles, without local fields or spin–orbit coupling. The free electrons' damping isn't calculated, but taken as 0.1 eV. The transitions between bands are smeared by 0.1 eV, and their lifetimes, which would smooth peaks and dips, are left out.", "A reflectance is a flat surface's at normal incidence, and the colour is that of its mirror reflection in daylight. They and ε are means over polarisations. The film is free-standing and has that mean ε, and the sunlight is AM1.5G. The sphere is far smaller than the wavelength, and a value for a range is a mean over photon energy. The dip is the lowest clear local minimum from 390 to 750 nm, and its place is only rough.", "The lowest plasmon is taken as the first energy at which ε₁ rises through zero with an ε₂ under 2, or under 5 if that zero is sharp. The strongest peak of energy loss can lie far higher. Over 8 eV ε₁ often grazes zero, so the plasmon can be many eV wide, and another zero could have counted. Its energy hasn't been tested against measurement."], "structure": {"cell": {"a": 8.768, "c": 12.888}, "sites": [["Sc", "3a", 0, 0, 0], ["Sc", "3a", 0, 0, 0.3268], ["Ag", "3a", 0, 0, 0.5659], ["Zn", "3a", 0, 0, 0.7726], ["Zn", "9b", 0.1614, 0.8386, 0.1495], ["Zn", "9b", 0.168, 0.832, 0.4976], ["Zn", "9b", 0.1726, 0.8274, 0.8451], ["Zn", "18c", 0.0311, 0.364, 0.3307]], "relaxed_in": "r²SCAN", "starting_structure": "a calculated one from the Alexandria database"}, "values": {"unscreened_plasma_energy_of_free_electrons_eV": 3.86, "polarisation_of_plasmon_and_onset": "none, as they are those of the mean ε", "lowest_plasmon_eV": 12.44, "interband_onset_eV": null, "reflectance_percent": {"450 nm": 61, "550 nm": 56, "633 nm": 55, "650 nm": 55}, "permittivity_at_633_nm": {"ε1": 1.8, "ε2": 23}, "dip_in_reflectance": {"wavelength_nm": 600, "reflectance_percent": 54}, "interband_ε2": {"0.5 eV": 133, "0.75 eV": 65, "1 eV": 36, "1.25 eV": 26, "1.5 eV": 22, "2 eV": 23, "3 eV": 24, "5 eV": 5.0}, "colour_CIELAB": {"L*": 79, "a*": 0, "b*": -5, "C*": 5}, "sunlight_absorbed_by_an_opaque_piece_percent": 36, "daylight_through_a_10_nm_film_percent": 17, "width_of_hyperbolic_range_eV": 0.0, "absorption_of_a_small_sphere_in_water_um2_per_um3": {"400 to 700 nm": 10, "700 to 1350 nm": 5.2}, "mean_interband_ε2_from_800_to_2500_nm": 48}, "ground_state": {"method": "r²SCAN", "program": "dft", "energy_above_hull_meV_per_atom": 2, "magnetic_order": "none"}, "notes_on_the_results": {"notes": ["The free electrons' plasma energy is 3.86 eV (3.8 across c and 3.9 along c). The mean ε₁ first rises through zero at 1.70 eV, but with an ε₂ of 22 that is too damped to count as a plasmon. The lowest zero that is sharp, or has little loss, is the plasmon at 12.44 eV.", "Up to 8 eV, the mean ε₂ of the transitions between bands has a local peak of 27 at 2.6 eV. It is already over 1 at 0.3 eV, the lowest energy that is looked at, so no onset is given. A clear window, in which it stays under 1 just above the plasmon, is looked for only where the plasmon lies under 5 eV.", "At 633 nm, depending on the polarisation, it reflects 56% across c and 53% along c, a contrast of 3 points.", "The absorption of a small sphere of it in water has no strong, clear peak between 0.5 and 5 eV, but rises to 57 μm² per μm³ by 5 eV. The sphere's plasmon needs ε₁ near −3.5 and a small ε₂.", "From 1.64 eV to 1.82 eV, ε₁ is negative for one polarisation and positive for another, and that is the widest of several such stretches. But to count as hyperbolic it has to be larger in size than ε₂ in both, and no such range is 0.05 eV wide. Within that stretch it comes nearest at 1.74 eV, where ε is 1.4 + 24i across c and −1.2 + 21i along c."]}, "run_times": {"this_property": ["r²SCAN single point with independent-particle optics (19 atoms, 200 k-points, 215 bands, k·p interpolation between the k-points): 3.1 min on 4 vCPUs (AMD EPYC)."]}}